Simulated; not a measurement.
{"formula": "Hf3Ga4", "space_group": "Cmcm", "property": "electric field gradients and quadrupole couplings", "method": {"name": "r²SCAN", "program": "dft", "known_error": "In our tests on 74 crystals, 83 quadrupole couplings of various elements lay typically 10% from the measured ones, and within 25% four times in five, though small ones can be far off."}, "notes": ["The gradients are for atoms at rest. Vzz is the tensor's principal value of largest size. A coupling is the size of eQVzz/h, for the isotope's tabulated quadrupole moment Q (Stone, IAEA, INDC(NDS)-0833, 2021). A site's number counts its element's sites in the structure's order.", "Spin–orbit coupling is left out, which can move the gradients at and beside Hf. In our tests it moved some heavy elements' by next to nothing, and Bi's in Bi₂Se₃ by over half."], "caution": "Some of these results are doubtful; see the notes after them.", "values": {"sites": {"Hf1": {"Vzz_1e21_V_per_m2": -15.9, "asymmetry": 0.28, "isotope": "177Hf", "quadrupole_coupling_size_MHz": 1293, "highest_NQR_line_MHz": 275}, "Hf2": {"Vzz_1e21_V_per_m2": -5.16, "asymmetry": 0.35, "isotope": "177Hf", "quadrupole_coupling_size_MHz": 421, "highest_NQR_line_MHz": 89.1}, "Ga1": {"Vzz_1e21_V_per_m2": 3.66, "asymmetry": 0.77, "Vzz_axis": "at 49° to its shortest bond (to Ga)", "isotope": "69Ga", "quadrupole_coupling_size_MHz": 15.1, "highest_NQR_line_MHz": 8.28}, "Ga2": {"Vzz_1e21_V_per_m2": 2.29, "asymmetry": 0.74, "Vzz_axis": "along c", "isotope": "69Ga", "quadrupole_coupling_size_MHz": 9.45, "highest_NQR_line_MHz": 5.14}, "Ga3": {"Vzz_1e21_V_per_m2": -6.31, "asymmetry": 0.52, "Vzz_axis": "at 89° to its shortest bond (to Ga)", "isotope": "69Ga", "quadrupole_coupling_size_MHz": 26.1, "highest_NQR_line_MHz": 13.6}}}, "structure": {"cell": {"a": 3.838, "b": 9.97, "c": 13.064}, "sites": [["Hf", "4c", 0, 0.0148, 0.25], ["Hf", "8f", 0, 0.3027, 0.1], ["Ga", "4a", 0, 0, 0], ["Ga", "4c", 0, 0.7455, 0.25], ["Ga", "8f", 0, 0.4077, 0.6042]], "relaxed_in": "r²SCAN", "starting_structure": "a calculated one from the Alexandria database"}, "ground_state": {"method": "r²SCAN", "program": "dft", "energy_above_hull_meV_per_atom": 51, "magnetic_order": "none"}, "notes_on_the_results": {"notes": ["By Löwdin's projections, Ga1's p orbital along the axis of Vzz holds 0.71 electrons, and the two across it 0.81 each on average; Ga2's p orbital along the axis of Vzz holds 0.78 electrons, and the two across it 0.88 each on average; Ga3's p orbital along the axis of Vzz holds 0.98 electrons, and the two across it 0.76 each on average. These counts move charge from anions to cations, so they compare only between sites with like neighbours, and to about 0.03 electron. In our tests such counts followed large changes of a gradient, but not always those of about 10%.", "At Hf1 and Hf2, a coarser mesh of k-points may change the gradient by up to a quarter, or by 0.04 × 10²¹ V/m² where it is small."]}, "run_times": {"this_property": ["r²SCAN single point with electric field gradients, 2 runs (14 atoms): 28 s (450 k-points) and 43 s (864 k-points) on 16 vCPUs (Intel Xeon).", "r²SCAN single point (14 atoms, 450 k-points): 34 s on 16 vCPUs (Intel Xeon).", "Together these used 28 vCPU-minutes."]}}